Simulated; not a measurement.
{"formula": "K3CeAc2Se6", "space_group": "C2/m", "property": "band gap", "method": {"name": "HSE06, without phonons or spin–orbit coupling", "program": "dft", "known_error": "We have no test on such magnets, and in our tests on 44 magnetic insulators of 3d metals HSE06 missed the measured gap by 0.7 eV on average."}, "notes": ["The least direct gap is taken within one spin.", "Spin–orbit coupling, which is left out, splits a partly filled f shell, and may change this gap markedly.", "Coordinates of k are in the reciprocal axes of the conventional cell.", "The remaining notes are on the crystal's structure and ground state.", "r²SCAN leaves the 4f electron of trivalent Ce at the Fermi level, which can make an insulator a metal. A partly filled 4f shell has several states in r²SCAN, and a calculation can end in one that is up to 0.1 eV per atom above the lowest.", "r²SCAN+rVV10 can choose the wrong magnetic order, or give one to a crystal that really has none."], "caution": "The crystal's structure or ground state is in some doubt; see the notes after the results.", "structure": {"cell": {"a": 7.779, "b": 13.476, "c": 7.991, "beta": 108.99}, "sites": [["K", "2a", 0, 0, 0], ["K", "4g", 0, 0.3326, 0], ["Ce", "2d", 0, 0.5, 0.5], ["Ac", "4h", 0, 0.1666, 0.5], ["Se", "4i", 0.2498, 0, 0.7189], ["Se", "8j", 0.2352, 0.3381, 0.7197]], "relaxed_in": "r²SCAN+rVV10", "starting_structure": "a calculated one from the Alexandria database"}, "values": {"band_gap_eV": 3.16, "gap_type": "between opposite spins", "valence_top_at": "Γ", "conduction_bottom_at": "zone-boundary point k = (0, 1, 0)", "least_direct_gap_eV": 3.33, "least_direct_gap_at": "zone-boundary point k = (0.5, 0.5, −0.5)", "band_gap_with_spin_orbit_eV": null}, "ground_state": {"method": "r²SCAN+rVV10", "program": "dft", "energy_above_hull_meV_per_atom": 3, "band_gap_eV": 1.08, "band_gap_with_spin_orbit_eV": 1.02, "magnetic_order": "ferromagnetic", "kind_of_order_is_decided_in_this_method": false}, "notes_on_the_results": {"notes": ["The valence top is in the minority spin, and the conduction bottom in the other.", "HSE06 with spin–orbit coupling isn't set up here for magnets. The change that the coupling makes in r²SCAN+rVV10 would leave a gap of 3.10 eV, but what it does to this partly filled shell there needn't hold in HSE06.", "The remaining notes are on the crystal's structure and ground state.", "The magnetic order is undecided, since the lowest states are too close to rank with confidence. The spins lie 7.8 Å or more apart and hardly couple, so they would be paramagnetic at all but the lowest temperatures."]}, "run_times": {"this_property": ["HSE06 single point with band energies, with its SCF unconverged, 2 runs (12 atoms, 18 k-points, bands at 6 k-points, spin-polarised): 78 s to 2.1 min each on 32 vCPUs (Intel Xeon).", "PBEsol+U single point, 2 runs (12 atoms, 8 k-points, spin-polarised): 10 to 11 s each on 4 vCPUs (AMD EPYC).", "PBEsol+U search for the lowest filling of the orbitals (12 atoms, 8 k-points, spin-polarised, light settings): 23 s on 4 vCPUs (AMD EPYC).", "HSE06 single point with band energies (12 atoms, 18 k-points, bands at 6 k-points, spin-polarised): 7.2 min on 32 vCPUs (Intel Xeon).", "Together these used 5.7 vCPU-hours."]}}